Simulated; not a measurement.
{"formula": "BaNiF4", "space_group": "Cmc2_1", "property": "surface energy and band edges", "of": {"face": "(0 1 0)", "termination": "F, with F at 0.44 Å and Ba at 0.77 Å beneath it as cut"}, "method": {"name": "r²SCAN+U (U = 2.4 eV on Ni) on a slab, with HSE06 for the band edges that are marked so", "program": "dft", "known_error": "Magnets with a gap are untested, and on ten faces of other crystals ionisation energies were on average 0.8 eV too low in r²SCAN and 0.4 eV off in HSE06, and up to 1.7 and 1.1 too low. No slab in those tests had a U."}, "notes": ["The slab was started in the crystal's magnetic order, and no other was tried at the face.", "The moments are sizes, for each element's outermost atoms, however deep those lie. Each is within a sphere whose radius is about 0.4 of its atom's shortest bond, so a change in that bond at the face changes the value by that alone.", "The cut breaks 16.5 Ba–F (2.65 to 3.02 Å) bonds per nm², for the two new faces together.", "With a U, the d or f electrons at a face may have several states, and no other was sought.", "The slab is bare and stoichiometric. A learned potential (PET-OMat) chose its cut and starting positions, from which r²SCAN+U relaxed it, with its middle held. A reconstruction may have been missed.", "The remaining notes are on the crystal's structure and ground state.", "In our tests on five chlorides and bromides, the gap in r²SCAN with a U was up to 1.5 eV too narrow. We have tested no fluoride, whose gap may be several eV too narrow.", "r²SCAN+U can choose the wrong magnetic order, or give one to a crystal that really has none."], "values": {"surface_energy_J_per_m2": 0.36, "ionisation_energy_eV": 7.6, "electron_affinity_eV": 2.6, "ionisation_energy_hse06_eV": 8.25, "electron_affinity_hse06_eV": 2.08, "gap_at_face_eV": 5.0, "tensile_surface_stress_averaged_over_directions_N_per_m": 0.6, "outer_atoms_move_out_from_slab_middle_A": {"F": -0.09}, "moment_within_spheres_of_topmost_atoms_μB": {"Ni": 1.72}, "their_moment_within_spheres_in_the_crystal_μB": {"Ni": 1.73}}, "structure": {"cell": {"a": 4.171, "b": 14.468, "c": 5.801}, "sites": [["Ba", "4a", 0, 0.1453, 0], ["Ni", "4a", 0, 0.4117, 0.0376], ["F", "4a", 0, 0.0803, 0.542], ["F", "4a", 0, 0.3014, 0.2375], ["F", "4a", 0, 0.3318, 0.7663], ["F", "4a", 0, 0.4739, 0.3517]], "relaxed_in": "r²SCAN+U (U = 2.4 eV on Ni)", "starting_structure": "a measured one from the Crystallography Open Database", "slab": {"atoms": 72, "thickness_A": 21.7, "surface_cell": {"a": 5.8, "b": 8.34, "gamma": 90.0}}}, "ground_state": {"method": "r²SCAN+U", "program": "dft", "energy_above_hull_meV_per_atom": 2, "magnetic_order": "antiferromagnetic"}, "run_times": {"this_property": ["The learned potential PET-OMat, first guess at the structure, which DFT may not use (24 atoms): 9 s on 4 vCPUs (AMD EPYC).", "The learned potential PET-OMat, screening and relaxations of candidate slabs, 5 runs: from 12 s (at most 96 atoms) to 4.6 min (at most 96 atoms, 11 faces) on 16 vCPUs (AMD EPYC), summing to 11 min.", "r²SCAN+U relaxation in a fixed cell, 10 runs (spin-polarised, cell with vacuum): from 45 s (48 atoms, 6 k-points, 5 steps) to 12 min (192 atoms, 3 k-points, 7 steps) on 16 vCPUs, summing to 46 min.", "r²SCAN+U single point, 18 runs (spin-polarised): from 17 s (24 atoms, 36 k-points) to 8.3 min (192 atoms, 4 k-points, cell with vacuum) on 16 vCPUs (AMD EPYC), summing to 36 min.", "r²SCAN+U single point with band energies, 5 runs (spin-polarised, cell with vacuum): from 4.3 min (72 atoms, 12 k-points, bands at 22 k-points) to 26 min (192 atoms, 4 k-points, bands at 13 k-points) on 16 vCPUs (AMD EPYC), summing to 62 min.", "r²SCAN+U single point with band energies, 2 runs (24 atoms, bands at 1 k-point, spin-polarised): 29 s (18 k-points) and 33 s (24 k-points) on 4 vCPUs (AMD EPYC).", "HSE06 single point with band energies (24 atoms, 18 k-points, bands at 3 k-points, spin-polarised): 62 s on 16 vCPUs (AMD EPYC).", "HSE06 single point, 3 runs (48 atoms, 6 k-points, spin-polarised, cell with vacuum): 47 to 54 min each on 16 vCPUs (AMD EPYC), summing to 2.5 h.", "HSE06 single point, out of memory, 2 runs (120 atoms, 3 k-points, spin-polarised, cell with vacuum): 15 to 22 s each on 16 vCPUs (AMD EPYC).", "Together these used 82 vCPU-hours.", "These runs were for 5 cuts of its faces together."]}}